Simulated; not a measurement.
{"formula": "In2UCl4F2", "space_group": "C2/m", "property": "orbital make-up of the electronic states", "method": {"name": "r²SCAN+rVV10, with Löwdin's projections of the states", "program": "our DFT code", "known_error": "In our tests on 61 crystals, our DFT code and VASP agreed within 0.05 eV on a centre and 1 point on a share nine times in ten, but another choice of orbitals often changes a share by 10 to 60% of itself, and typically moves a centre by 0.1 eV, or by 0.3 for an early metal's d and 0.7 for a metal's p."}, "notes": ["Our DFT code projects the states on free atoms' orbitals, made orthogonal by Löwdin's method, and our own script averages over energy, so counts and shares are approximate.", "A shell's centre is the mean energy of the middle 80% of its filled states, over all its element's atoms, and its marks are the means around their 10% and 90% points. Its count includes its share of the bonds, so a formally empty shell has one too.", "What a shell has below the lowest energy that is counted, as in the 2s bands of N, O and F, is left out, so its count can be short.", "Energies are from the valence-band top, and states are counted down to −12 eV, or −17 for In 5s. A shell may have gaps between its marks, so its centre is a mean and needn't be a level. Weight in a distant band can pull a mark far out, and the centre too.", "In reality the 5f states of U are much changed by spin–orbit coupling and by correlation, which are left out, so their figures are only a rough guide.", "The shares of the highest filled and the lowest empty state are means over any states that are degenerate with them. Those within 0.3 eV can differ, since a flatter band nearby can outweigh that state.", "The rest of the states lies in shells that aren't named, such as most elements' outer s, or in no orbital, as between the atoms. Most metals' empty p shells aren't projected on, so their neighbours' counts and shares take in part of that weight.", "The d shell of U is wide enough to take in part of the neighbours' states, so its weight in the filled states can be too high.", "These states are calculated without spin–orbit coupling, which would split In 5p.", "The remaining notes are on the crystal's structure and ground state.", "A partly filled 5f shell has several states in r²SCAN, and a calculation can end in one that is up to 0.1 eV per atom above the lowest, with another gap and another ranking of the magnetic orders. In our tests against measurement, r²SCAN bound uranium's fluorides and chlorides too strongly, by 0.06 to 0.24 eV per atom, and most at its highest valences.", "The ground state's moments on uranium are the spins alone, without the orbital moments that spin–orbit coupling brings. The real moments on uranium, and their order, may be quite different, or they may vanish.", "r²SCAN puts the filled 5f levels of uranium too high and the empty ones too low, so the real gap may be much wider than r²SCAN's, as it was by 1.5 to 2 eV in our tests of three dioxides.", "With spin–orbit coupling a gap in r²SCAN+rVV10 is usually too narrow, so it needn't be nearer the real one than the gap without.", "r²SCAN+rVV10 can choose the wrong magnetic order, or give one to a crystal that really has none."], "caution": "The crystal's structure or ground state is in some doubt; see the notes after the results.", "structure": {"cell": {"a": 11.096, "b": 7.485, "c": 5.529, "beta": 98.57}, "sites": [["In", "4i", 0.3273, 0, 0.6662], ["U", "2a", 0, 0, 0], ["Cl", "8j", 0.1145, 0.2526, 0.7784], ["F", "4i", 0.1426, 0, 0.2926]], "relaxed_in": "r²SCAN+rVV10", "starting_structure": "a calculated one from the Alexandria database"}, "values": {"filled_shells": {"In 5s": {"electrons_per_atom": 1.9, "centre_eV": -2.62, "lower_mark_eV": -5.6, "upper_mark_eV": -1.2}, "In 5p": {"electrons_per_atom": 0.5, "centre_eV": -4.06, "lower_mark_eV": -5.9, "upper_mark_eV": -2.4}, "U 6d": {"electrons_per_atom": 1.4, "centre_eV": -4.95, "lower_mark_eV": -6.3, "upper_mark_eV": -3.0}, "U 5f": {"electrons_per_atom": 2.8, "centre_eV": -1.14, "lower_mark_eV": -5.1, "upper_mark_eV": 0.0}, "Cl 3p": {"electrons_per_atom": 5.3, "centre_eV": -3.47, "lower_mark_eV": -4.7, "upper_mark_eV": -2.3}, "F 2p": {"electrons_per_atom": 5.4, "centre_eV": -5.75, "lower_mark_eV": -6.8, "upper_mark_eV": -4.6}}, "shares_within_0.3_eV_of_the_valence_band_top_percent": {"U 5f": 91, "Cl 3p": 6, "In 5s": 1, "In 5p": 1, "the rest": 1}, "shares_within_0.3_eV_of_the_conduction_band_bottom_percent": {"U 5f": 91, "F 2p": 5, "Cl 3p": 2, "In 5p": 1, "the rest": 1}, "shares_of_the_highest_filled_state_percent": {"U 5f": 88, "Cl 3p": 11}, "shares_of_the_lowest_empty_state_percent": {"U 5f": 90, "In 5p": 4, "F 2p": 3, "Cl 3p": 1, "the rest": 2}, "other_spins_edge_below_the_valence_band_top_eV": 0.92, "other_spins_edge_above_the_conduction_band_bottom_eV": 0.56, "top_and_bottom_have_opposite_spins": false}, "ground_state": {"method": "r²SCAN+rVV10", "program": "our DFT code", "energy_above_hull_meV_per_atom": 71, "magnetic_order": "ferromagnetic", "kind_of_order_is_decided_in_this_method": false}, "notes_on_the_results": {"notes": ["The remaining notes are on the crystal's structure and ground state.", "The crystal's relaxation moved far from the starting structure.", "The magnetic order is undecided, since the lowest states are too close to rank with confidence."]}, "run_times": {"this_property": ["Our DFT code, r²SCAN+rVV10 single point with density of states (9 atoms, 80 k-points, 810-point k-mesh for the density of states, spin-polarised): 73 s on 16 vCPUs (Intel Xeon)."]}}